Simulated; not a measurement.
{"property": "core-level binding energies and their shifts (XPS)", "surface": "amorphous Si₃N₄ with 4.3 NH₂ and 4.3 NH per nm²", "species": "HfCl4 (hafnium tetrachloride), adsorbed whole. Its Hf is bonded to 2 N of the surface. It accepts 1 hydrogen bond.", "structure_from": "r²SCAN+rVV10 in our DFT code relaxed it, after a search with a learned potential. It's the lowest structure found in which the adsorbate stays whole, and its reactions, which may lead lower, weren't searched for. In that functional it lies at -2.07 eV from the clean slab and the free adsorbate.", "series": ["Core levels after adsorption of compounds of Hf on amorphous Si₃N₄ with 4.3 NH₂ and 4.3 NH per nm², changing the ligands", "Core levels after adsorption of the compounds MCl4 on amorphous Si₃N₄ with 4.3 NH₂ and 4.3 NH per nm², changing the central atom M", "Core levels after adsorption of HfCl4 on NHx-ended silicon nitride, changing its form and face"], "slab": "The slab was cut from a glass that learned NEP potentials quenched from the melt, and that r²SCAN+rVV10 relaxed to zero stress. Its lower part is held, and the cut bonds there are capped with H. The learned PET-MAD-S 1.6 annealed both the glass and the slab's top, and r²SCAN+rVV10 then chose among several forms. Here its cell has 31 Si, 46 N, 28 H, Hf and 4 Cl in all, on 1.16 nm², which makes 0.86 of the added species per nm². This is one patch of 1.2 nm² of one glass, whose sites differ from each other and from other patches'. Its top has tetrahedra that share an edge, which may be unusually reactive. The clean face is metastable, as a rearranged form of a slab of 105 atoms lies about 2.9 eV lower in r²SCAN+rVV10.", "definition": "A binding energy is the energy that takes one electron out of that atom's core shell, with the other electrons relaxed and the nuclei held, as in the main line of an X-ray photoelectron spectrum (XPS). It counts from the clean face's vacuum level, with the substrate's own lines held where they are on the clean face, as spectra are aligned in practice. A measured spectrum counts from the sample's Fermi level, and so lies several eV lower, so it's the distances between the lines here, the substrate's included, that compare with one. A shift is this line less the other, so that a positive one is a higher binding energy. Its initial-state part is the change in the depth of the shell's Kohn–Sham level without a hole, and its final-state part is the rest, which is negative where the hole is better screened. Satellites, multiplets and vibrations are left out.", "method": "Plane-wave PAW DFT in VASP 6.6.1, in r²SCAN, HSE06 and PBEsol, all on that one structure, with a cutoff of 450 eV, real-space projectors, Gaussian smearing of 0.05 eV, the Γ point, and the Coulomb kernel cut off across the vacuum. The PAW files are Si_GW, N_GW, H, Hf_sv_GW and Cl_GW. Each energy is the difference of two self-consistent total energies, with and without the hole (ΔSCF). The hole is spherical and has no spin, and the rest of the core is frozen. The runs have no spin. The electron leaves the slab. Our own classical correction turns the thin slab, with a hole in every cell, into a thick solid with one hole. It treats the hole as a charge in a layered dielectric (after Komsa and Pasquarello, Phys. Rev. Lett. 110, 095505, 2013), whose permittivity is the slab's own answer to a field in r²SCAN. With a hole the bands' fillings are held, with few or no empty bands, so VASP's warnings of too few bands and of their order are expected. The energy is minimised until a step gains under 3 meV, or for at most 16 steps (twice, if those still gain over 30), in PBEsol from the ground state's orbitals, and then in each other functional from the last one's. That aims at the state which grows out of the ground state, though where the hole pulls an empty level down, electrons can drift into it. Charges are Bader's, from critic2, and count the hole's own. They're only a rough guide to a shift, since a hole makes its atom's basin swell, and the border between two atoms of one element moves easily. So a species' gain of Bader electrons overstates what the hole draws from the slab, most of all where its atom is bonded to the surface. A bond here is a distance within about 0.4 Å of the sum of two covalent radii.", "scale": "The calculation gives only differences, so each functional is made to match one measured line of each element, which no shift depends on: Hf 4f7/2 at 14.2 eV from the Fermi level in hafnium (as given by the X-Ray Data Booklet), with HSE06 made to match r²SCAN on HfCl4 gas instead; Cl 2p3/2 at 207.39 eV in HCl gas (as given by Beach, 1985); N 1s at 405.52 eV in NH3 gas (as given by Jana and Herbert, 2023); Si 2p3/2 at 107.1 eV in SiH4 gas (our estimate from the 107.3 eV that Ozaki et al., 2016 give for Si 2p, which we take for the doublet's centre). ", "known_errors": "Our lab check was on OH, water and small molecules on oxides, half of them on TiO₂. r²SCAN missed 14 measured shifts between two lines of one element in one sample by 0.30 eV on average, or 11% of their mean size (HSE06 by 0.31 eV and PBEsol by 0.29 eV), and by 1.1 at most, and had the right sign in 14 of the 14 of 0.2 eV or more. It missed 4 distances between lines of unlike elements by 0.34 eV on average, or 0.16% (HSE06 by 0.26 eV and PBEsol by 0.53 eV), and by 0.5 at most. That met our own marks. It had no case like this one, with such a species on this sort of substrate, so these values' errors may be larger. A transition metal's own line in a compound is less sure: r²SCAN missed 6 measured shifts of Ti, Cr, Fe and Co between gases by 0.45 eV on average, or 18% (HSE06 by 0.30 eV). The scale of Hf is set in a metallic crystal, and carries over to other materials less well. On such scales r²SCAN's binding energies of gases were off from measurements by -0.1 to +0.1 eV for Sn, -1.2 to -0.3 eV for Ti, -1.1 to -0.3 eV for Cr, +0.3 to +0.4 eV for Fe and +0.2 to +0.9 eV for Co (at most 0.3%), and no other element was tested. A distance between such a line and another element's has that error too, and shifts between like compounds should be surer. On the molecules by which we chose the PAW files, r²SCAN's shifts differed on average from those of all-electron PySCF, whose whole core relaxes, by 0.04 eV for Hf (2%; 3 molecules; 0.25 eV in the final-state part alone), 0.09 eV for Cl (3%; 7 molecules; 0.03 eV in the final-state part alone), 0.04 eV for N (1%; 8 molecules; 0.02 eV in the final-state part alone) and 0.18 eV for Si (7%; 6 molecules; 0.11 eV in the final-state part alone). In tests on a few insulators and semiconductors, a line moved by 0.03 eV on average and 0.16 at most with the holes twice as far apart, at the same coverage (21 holes, in PBEsol); by 0.03 eV on average and 0.10 at most with a thicker slab (9 holes, in PBEsol); by 0.01 eV on average and 0.08 at most with a finer k-mesh (15 holes, in PBEsol); by 0.03 eV on average and 0.13 at most with a cutoff of 600 eV and exact projectors (9 holes, in r²SCAN). Between our thin slabs of one compound, the distance of the substrate's own lines from each other varies by up to about 0.4 eV (0.7 in SrTiO₃). No shift of a surface species from a free molecule was checked against measurements, and such a one also has the error of the face's vacuum level. The lines are for this coverage, and include the field of the species in the other cells. In three PBEsol tests outside metals, a quarter of the coverage moved a line by 0.14 to 0.37 eV, or 14 to 27% of the species' change to the vacuum level. A line also depends on its structure: bonds 0.02 Å shorter moved one molecule's Hf 4f by 0.22 eV.", "substrate": {"about": "Its own lines are of a hole on one atom near the clean slab's middle, which is only 5 Å under its outermost atoms, moved by their initial-state shifts to the mean of that element's atoms there.", "binding_energy_eV": {"Si 2p3/2": {"r²SCAN": 105.23, "HSE06": 105.27, "PBEsol": 105.11}, "N 1s": {"r²SCAN": 401.02, "HSE06": 401.07, "PBEsol": 401.17}}, "standard_deviation_of_those_atoms'_levels_in_r²SCAN_eV": {"Si": 0.29, "N": 0.36}, "electronic_permittivity_in_the_slab's_middle_in_r²SCAN": 4.1, "change_of_the_vacuum_level_from_the_clean_face's_in_r²SCAN_eV": 1.72}, "lines": [{"line": "Hf 4f7/2", "atom": "Hf1", "which_is": "Hf in HfCl4, bonded to 4 Cl, and to 2 N of the surface", "atoms_like_it_with_itself": 1, "bond_lengths_ang": {"Cl": [2.34, 2.44, 2.45, 2.45], "surface N": [2.32, 2.36]}, "height_over_the_clean_face's_outermost_heavy_atom_ang": 0.8, "doubt": "Its energy was slow to settle, probably as electrons drifted into a level that the hole pulls down. So every functional's value may include some or all of that transfer, and a measured line may be split, or lie higher. ", "binding_energy_eV": {"r²SCAN": 21.21, "HSE06": 21.22, "PBEsol": 20.79}, "shifts": [{"from": "free HfCl4's Hf bonded to 4 Cl", "eV": {"r²SCAN": -3.06, "HSE06": -3.05, "PBEsol": -3.1}, "initial-state_part_in_r²SCAN_eV": -1.75, "final-state_part_in_r²SCAN_eV": -1.31}], "in_r²SCAN": {"bader_charge_without_and_with_the_hole_e": [2.43, 2.41], "species'_gain_of_bader_electrons_with_the_hole": 0.34, "correction_for_the_hole's_images_already_included_eV": 2.69}}, {"line": "Cl 2p3/2", "atom": "Cl2", "which_is": "Cl in HfCl4, bonded to Hf", "atoms_like_it_with_itself": 4, "bond_lengths_ang": {"Hf": [2.45]}, "height_over_the_clean_face's_outermost_heavy_atom_ang": 0.7, "binding_energy_eV": {"r²SCAN": 202.37, "HSE06": 202.37, "PBEsol": 202.43}, "shifts": [{"from": "free HfCl4's Cl bonded to Hf", "eV": {"r²SCAN": -3.76, "HSE06": -3.78, "PBEsol": -3.71}, "initial-state_part_in_r²SCAN_eV": -2.51, "final-state_part_in_r²SCAN_eV": -1.25}], "in_r²SCAN": {"bader_charge_without_and_with_the_hole_e": [-0.68, 0.03], "species'_gain_of_bader_electrons_with_the_hole": 0.15, "range_of_the_like_atoms'_initial-state_shifts_from_this_one_eV": [-0.03, 0.15], "correction_for_the_hole's_images_already_included_eV": 2.67}}, {"line": "N 1s", "atom": "N3", "which_is": "surface N bonded to 3 Si, and to Hf of the species", "atoms_like_it_with_itself": 1, "bond_lengths_ang": {"Si": [1.79, 1.84, 1.85], "species Hf": [2.32]}, "height_over_the_clean_face's_outermost_heavy_atom_ang": -1.5, "binding_energy_eV": {"r²SCAN": 402.01, "HSE06": 402.11, "PBEsol": 402.1}, "shifts": [{"from": "the substrate's own line", "eV": {"r²SCAN": 0.99, "HSE06": 1.04, "PBEsol": 0.93}, "initial-state_part_in_r²SCAN_eV": 1.32, "final-state_part_in_r²SCAN_eV": -0.33}], "in_r²SCAN": {"bader_charge_without_and_with_the_hole_e": [-2.23, -1.72], "correction_for_the_hole's_images_already_included_eV": 2.42}}, {"line": "N 1s", "atom": "N4", "which_is": "surface N bonded to 2 H and Si, and to Hf of the species", "atoms_like_it_with_itself": 1, "bond_lengths_ang": {"H": [1.02, 1.02], "Si": [1.78], "species Hf": [2.36]}, "height_over_the_clean_face's_outermost_heavy_atom_ang": 0.1, "binding_energy_eV": {"r²SCAN": 403.41, "HSE06": 403.45, "PBEsol": 403.38}, "shifts": [{"from": "the substrate's own line", "eV": {"r²SCAN": 2.39, "HSE06": 2.37, "PBEsol": 2.21}, "initial-state_part_in_r²SCAN_eV": 1.73, "final-state_part_in_r²SCAN_eV": 0.66}], "in_r²SCAN": {"bader_charge_without_and_with_the_hole_e": [-1.62, -1.48], "correction_for_the_hole's_images_already_included_eV": 2.56}}], "agreement_of_the_functionals": {"shifts_whose_sign_they_agree_on": 4, "shifts_whose_sign_they_disagree_on": 0, "their_mean_span": "0.10 eV, or 4% of the shifts' mean size"}, "clean_face's_top_atoms'_binding_energies_in_r²SCAN_eV": ["N bonded to 2 H and Si, 1.0 Å deep: 402.50", "N bonded to H and 2 Si, 2.2 Å deep: 401.38", "N bonded to 3 Si, 3.2 Å deep: 400.43", "N bonded to 3 Si, 3.0 Å deep: 401.13"], "structure": {"about": "In Å, with z along the outward normal. The atoms with lines are numbered, and the rest of the species and the slab's nearest atoms follow.", "cell_ang": [[10.728, 0.0, 0.0], [0.593, 10.854, 0.0], [0.0, 0.0, 22.0]], "atoms": ["Hf1 0.00 0.00 0.00", "Cl2 -0.07 -2.45 -0.06", "N3 -0.47 -0.27 -2.25", "N4 -1.94 1.14 -0.71", "Cl 2.41 -0.34 -0.05", "Cl -1.01 -0.03 2.11", "Cl 0.66 2.36 0.12", "H -2.01 2.04 -0.24", "H -2.78 0.60 -0.49", "Si -1.63 1.15 -2.46", "Si -1.31 -1.78 -2.73", "Si 0.98 -0.40 -3.40", "H 2.67 2.53 -1.11", "N -0.06 -0.52 -4.78", "H 1.98 -1.97 -2.02", "H -2.57 -2.83 -0.91", "H -0.72 4.33 -1.00", "H 4.36 -0.38 -1.88", "H 3.54 -2.79 -0.91", "N -0.68 2.45 -3.04", "N -2.48 -1.40 -3.97", "N 1.83 -1.83 -3.02", "N -3.13 1.11 -3.37", "N 1.88 1.04 -3.39", "H -3.71 3.44 -1.25", "N -2.65 -2.24 -1.72", "N -0.42 -3.11 -3.46", "H -4.85 2.24 -1.06", "N -4.49 2.95 -1.68", "Si 0.78 2.21 -3.98", "N 3.36 2.72 -1.83"]}, "run_times": ["the ground state of a slab in VASP, in PBEsol and then r²SCAN and then HSE06, with its answer to a field (110 atoms): 598 s on 16 vCPUs (Intel Xeon).", "a core hole of a slab in VASP, in PBEsol and then r²SCAN and then HSE06, 4 runs (110 atoms): 433 to 830 s each on 16 vCPUs (AMD EPYC, Intel Xeon)."]}